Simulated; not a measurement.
{"formula": "SrTiO3", "space_group": "P4mm", "property": "point defect", "of": {"defect": "N on O's site", "site": ["O", "1b", 0.5, 0.5, 0.0161]}, "method": {"name": "r²SCAN supercell at one k-point, searched from several starting structures in PBEsol, relaxed in VASP, given its energies by single points in our DFT code, corrected for its size, and set against HSE06's band edges", "program": "VASP 6.6.1 for the supercells' structures, with our DFT code for their energies, our DFT code for the band edges and the permittivity, and pydefect 0.10.1 for the correction", "known_error": "Twenty-four acceptors' levels were 0.26 eV from measured ones on average, and mostly too deep; formation energies were 0.5 eV off for Schottky and Frenkel pairs, nearly all in halides, and a like calculation of neutral oxygen vacancies was 0.8 eV off. All those tests but the oxygen vacancies' had VASP's energies for the supercells, and not our DFT code's. The cells weren't relaxed again in our DFT code, which would usually change the energies only slightly. A capture's relaxation and emission peak are more sensitive to that."}, "notes": ["The remaining notes are on the crystal's structure and ground state.", "The gap in r²SCAN is typically 20 to 30% too narrow, by our tests."], "caution": "Some of these results are doubtful; see the notes after them.", "structure": {"cell": {"a": 3.904, "c": 3.922}, "sites": [["Sr", "1a", 0, 0, 0], ["Ti", "1b", 0.5, 0.5, 0.4965], ["O", "1b", 0.5, 0.5, 0.0161], ["O", "2c", 0.5, 0, 0.516]], "relaxed_in": "r²SCAN", "starting_structure": "a calculated one from the Open Quantum Materials Database"}, "values": {"host_band_gap_eV": 3.36, "stable_charges": null, "transition_levels": [{"charges": "+3/+2", "above_valence_band_eV": null, "below_conduction_band_eV": null}, {"charges": "+2/-1", "above_valence_band_eV": null, "below_conduction_band_eV": null}], "formation_energy_with_fermi_level_at_valence_band_top_eV": {"+3": null, "+2": null, "+1": null, "0": 2.23, "-1": 3.54}, "formation_energy_with_fermi_level_in_mid_gap_eV": 1.86, "growth_for_these_energies": {"favours_the_defect": "most", "chemical_potentials_from_elements_at_0_K_eV": {"N": -1.03, "O": -4.1}, "in_equilibrium_with": ["N₂ gas at 1000 K and 1 bar", "solid Sr₄Ti₃O₁₀ from the Materials Project", "solid TiN from the Materials Project"]}, "unpaired_electrons": {"+3": null, "+2": null, "-1": 0}, "capture_of_a_carrier": {"charge_before": 0, "captures": "electron", "zero_phonon_line_eV": 2.04, "relaxation_energy_eV": 1.07, "mean_phonon_energy_meV": 62, "huang_rhys_factor": 17.4, "classical_barrier_to_nonradiative_capture_eV": 0.22, "emission_peak_if_radiative_eV": 0.97, "emission_width_at_300_K_eV": 0.66}}, "ground_state": {"method": "r²SCAN", "program": "our DFT code", "energy_above_hull_meV_per_atom": 0, "magnetic_order": "none"}, "notes_on_the_results": {"notes": ["By its imaginary polar vibration the perfect crystal would distort at 0 K, and these numbers are for the undistorted form.", "Charges from +3 to −1 were calculated, in a supercell of 60 atoms whose images lie 9.6 Å apart. There, at one mean-value k-point, away from Γ, VASP relaxed 20 defect structures with PBEsol, and then, with r²SCAN, the best at each charge that the defect held. A relaxation stops, often at its first step in the second functional, once it is predicted to gain under 4 meV more in the first or 8 meV in the second, and that gain is counted. One that runs out of steps may have up to 50 meV left. The size correction (after Kumagai and Oba) uses a static permittivity taken as 109 to over 200 by axis. In our DFT code's perturbation theory with r²SCAN a polar vibration is imaginary, at 51i cm⁻¹, so the crystal has no static permittivity of its own, and that vibration is taken as real and very soft. Of two sites it is on the one that is lowest at a charge of −1, by 0.04 eV in PBEsol. Its other charges were started only there, and on another site its levels may differ.", "Aligned by the mean electrostatic potential, HSE06's valence-band top lies 0.70 eV below r²SCAN's, and its conduction-band bottom 0.41 eV above r²SCAN's, whose gap is 2.25 eV with the supercell's settings. Unless it is said below, a deep level stays put while those edges move, so its depth changes by that edge's shift.", "The formation energies and levels are from single points in our DFT code with r²SCAN, at the same k-point, on the structures that VASP relaxed: the perfect cell's and the defect's at charges of +3, +2, +1, 0 and −1. The elements' energies are our DFT code's too, as the chemical potentials are. The structures, the spins, the orbitals that decide which states count and the relaxation that follows a capture are VASP's. So are r²SCAN's own gap and band edges above.", "At a charge of −1, it has 2 Ti at 1.88 Å, where O had 2 Ti at 1.88 to 2.04 Å. At a charge of +2, with one unpaired electron and 57% of the atoms' spin on one N, it has 1 O at 1.37 Å and 1 Ti at 2.08 Å, where O had 2 Ti at 1.88 to 2.04 Å (of which 1 Ti is now 2.16 Å away), and one O atom has moved 1.4 Å towards the defect's site. At a charge of +3, with two unpaired electrons and 79% of the atoms' spin on one N and one O, it has 1 O at 1.28 Å and 1 Ti at 2.21 Å, where O had 2 Ti at 1.88 to 2.04 Å (of which 1 Ti is now 2.25 Å away), and lies 0.3 Å off the site, and one O atom has moved 1.3 Å towards the defect's site.", "At a charge of 0 the defect can capture an electron from the conduction-band bottom, which frees 2.04 eV. The atoms then move, by 1.9 amu^½ Å in mass-weighted distance, and give 1.07 eV to phonons, so the emission peaks at 0.97 eV. Of that relaxation, 0.37 eV is the correction for the cell's size, mostly for the ions' polarisation beyond it. The motion and its forces are only those within the cell. By the forces that set off that motion, the phonons' mean energy is 62 meV, and so the Huang–Rhys factor is 17. That makes the band 0.61 eV wide at half its height in the cold, and 0.66 eV at 300 K. The two states' parabolas cross 0.22 eV up, which is the classical barrier to capture without light. Any error in HSE06's gap passes into these energies. This capture is at the level (0/−1), 1.31 eV above the valence-band top and 2.04 eV below the conduction-band bottom. That isn't among the levels above, since the state at a charge of 0 didn't come out stable. In that state, with one unpaired electron and 59% of the atoms' spin on one N, it has 2 Ti at 1.99 Å and 2 Sr at 2.73 Å, where O had 2 Ti at 1.88 to 2.04 Å and 2 Sr at 2.76 Å. Stiff modes rule the phonons' mean energy, so the Huang–Rhys factor is a lower bound. In our tests in GaN, this method's emission peaks were 0.15 to 0.9 eV too low.", "N₂ and O₂ are taken as no richer than at 1000 K and 1 bar, and all else is at 0 K. With the Fermi level near enough to the valence-band top its energy is below zero, so it would form until it had pushed the Fermi level back.", "No charge more positive than +3 was calculated, though it may reach one, so a level may be missing, and the formation energy too high. Each charge's spin was chosen at a k-point that splits degenerate levels, and in PBEsol unless another came close there, so a higher one may be the true one. Only the nearest neighbours are listed, so longer bonds may be left out. In such a compound of Ti, HSE06's gap may be too wide as well as too narrow, and the levels' depths err with it. The edges' error also passes into the formation energies of charged states, and of those with a shallow or localised carrier.", "With two or more holes, this defect may have a lower structure than the search found, since the atoms around it can then bond or move in more ways than were tried. So the values that this is likeliest to change aren't given, and the others are for the structures that were found."]}, "run_times": {"this_property": ["Our DFT code, r²SCAN single point, 8 runs: from 5 s (5 atoms, 128 k-points) to 94 s (60 atoms, 1 k-point, spin-polarised, charged cell) on 4 vCPUs, summing to 7.4 min.", "Our DFT code, HSE06 single point with band energies (5 atoms, 128 k-points, bands at 2 k-points): 11 s on 16 vCPUs (AMD EPYC).", "Our DFT code, r²SCAN single point with band energies (5 atoms, 384 k-points, bands at 4 k-points): 6 s on 4 vCPUs (AMD EPYC).", "Our DFT code, r²SCAN DFPT Γ-point phonons, permittivity and Born charges with their ground state (5 atoms, 250 k-points, further k-points of its own for the field's response): 21 s on 4 vCPUs (AMD EPYC).", "pydefect, finite-size charge corrections, 23 runs: 2 to 3 s each on 4 vCPUs (AMD EPYC), summing to 55 s.", "Its runs, timed or not, include those on the perfect crystal, and any on an element, but not those behind its hull of competing phases."]}}